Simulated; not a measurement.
{"formula": "Sc6SiP2Te3", "space_group": "C2/m", "property": "optical response and colour of a metal", "method": {"name": "r²SCAN", "program": "dft", "known_error": "In our tests on 21 metals, its reflectance near 633 nm missed the measured one by 4 percentage points in the median, but by 19 to 28 in copper, TiN and AuAl₂, and in an earlier test by 38 in VN."}, "notes": ["The spectrum is that of independent particles, without local fields or spin–orbit coupling. The free electrons' damping isn't calculated, but taken as 0.1 eV. The transitions between bands are smeared by 0.1 eV, and their lifetimes, which would smooth peaks and dips, are left out.", "A reflectance is a flat surface's at normal incidence, and the colour is that of its mirror reflection in daylight. They and ε are means over polarisations. The film is free-standing and has that mean ε, and the sunlight is AM1.5G. The sphere is far smaller than the wavelength, and a value for a range is a mean over photon energy. The dip is the lowest clear local minimum from 390 to 750 nm, and its place is only rough.", "The lowest plasmon is taken as the first energy at which ε₁ rises through zero with an ε₂ under 2, or under 5 if that zero is sharp. The strongest peak of energy loss can lie far higher. Over 8 eV ε₁ often grazes zero, so the plasmon can be many eV wide, and another zero could have counted. Its energy hasn't been tested against measurement."], "structure": {"cell": {"a": 17.492, "b": 3.933, "c": 8.066, "beta": 105.26}, "sites": [["Sc", "4i", 0.1586, 0, 0.1084], ["Sc", "4i", 0.1765, 0, 0.5607], ["Sc", "4i", 0.4911, 0, 0.7692], ["Si", "2a", 0, 0, 0], ["P", "4i", 0.3327, 0, 0.6646], ["Te", "2c", 0, 0, 0.5], ["Te", "4i", 0.333, 0, 0.1671]], "relaxed_in": "r²SCAN", "starting_structure": "a calculated one from the Alexandria database"}, "values": {"unscreened_plasma_energy_of_free_electrons_eV": 3.35, "least_unscreened_plasma_energy_over_polarisations_eV": 2.22, "polarisation_of_plasmon_and_onset": "in the direction in which the crystal conducts best", "lowest_plasmon_eV": 16.9, "interband_onset_eV": null, "reflectance_percent": {"450 nm": 35, "550 nm": 35, "633 nm": 39, "650 nm": 40}, "permittivity_at_633_nm": {"ε1": 6.4, "ε2": 12}, "dip_in_reflectance": {"wavelength_nm": 460, "reflectance_percent": 35}, "interband_ε2": {"0.5 eV": 2.1, "0.75 eV": 2.4, "1 eV": 4.4, "1.25 eV": 7.1, "1.5 eV": 10, "2 eV": 12, "3 eV": 9.9, "5 eV": 8.6}, "colour_CIELAB": {"L*": 67, "a*": 3, "b*": 2, "C*": 3}, "sunlight_absorbed_by_an_opaque_piece_percent": 60, "daylight_through_a_10_nm_film_percent": 40, "width_of_hyperbolic_range_eV": 0.25, "absorption_of_a_small_sphere_in_water_um2_per_um3": {"400 to 700 nm": 13, "700 to 1350 nm": 6.4}, "mean_interband_ε2_from_800_to_2500_nm": 5.2}, "ground_state": {"method": "r²SCAN", "program": "dft", "energy_above_hull_meV_per_atom": 33, "magnetic_order": "none"}, "notes_on_the_results": {"notes": ["The free electrons' plasma energy is 3.35 eV (3.9 along b, 3.7 at 49° from a and 2.2 at 33° from c). The plasmon is given for light polarised in the direction in which the crystal conducts best. That polarisation's ε₁ first rises through zero at 0.99 eV, but with an ε₂ of 8.0 that is too damped to count as a plasmon. The lowest zero that is sharp, or has little loss, is the plasmon at 16.90 eV.", "Up to 8 eV, the mean ε₂ of the transitions between bands has local peaks of 13 at 1.8 eV and 12 at 4.2 eV. For light polarised in the direction in which the crystal conducts best, the ε₂ of the transitions between bands is already over 1 at 0.3 eV, the lowest energy that is looked at, so no onset is given. A clear window, in which it stays under 1 just above the plasmon, is looked for only where the plasmon lies under 5 eV.", "At 633 nm, depending on the polarisation, the reflectance runs from 38 to 43%, a contrast of 5 points.", "Between 0.5 and 5 eV, a small sphere of it in water absorbs with its most prominent peak at 0.88 eV, where its cross-section for each volume is 11 μm² per μm³ and ε is −3.5 + 4.7i for the polarisation that absorbs most. By 5 eV that cross-section has risen further, to 54. The sphere's plasmon needs ε₁ near −3.5 and a small ε₂.", "From 0.60 eV to 0.85 eV the crystal is hyperbolic: ε₁ is negative for one polarisation and positive for another, and in both larger in size than ε₂. The loss matters least at 0.67 eV, where ε is −19 + 7.3i at 49° from a and 6.2 + 2.3i at 33° from c. Its lower end is set by the positive ε₁, and just beyond it ε is 2.5 + 2.9i at 34° from c. Its upper end is set by the negative ε₁, and just beyond it ε is −4.6 + 4.7i at 47° from a."]}, "run_times": {"this_property": ["r²SCAN single point with independent-particle optics (12 atoms, 240 k-points, 120-point k-mesh for the optics, 171 bands, k·p interpolation between the k-points): 42 s on 16 vCPUs (AMD EPYC)."]}}